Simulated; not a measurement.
{"formula": "Sc2Pd3Ga2", "space_group": "C2/m", "property": "optical response and colour of a metal", "method": {"name": "r²SCAN", "program": "dft", "known_error": "In our tests on 21 metals, its reflectance near 633 nm missed the measured one by 4 percentage points in the median, but by 19 to 28 in copper, TiN and AuAl₂, and in an earlier test by 38 in VN."}, "notes": ["The spectrum is that of independent particles, without local fields or spin–orbit coupling. The free electrons' damping isn't calculated, but taken as 0.1 eV. The transitions between bands are smeared by 0.1 eV, and their lifetimes, which would smooth peaks and dips, are left out.", "A reflectance is a flat surface's at normal incidence, and the colour is that of its mirror reflection in daylight. They and ε are means over polarisations. The film is free-standing and has that mean ε, and the sunlight is AM1.5G. The sphere is far smaller than the wavelength, and a value for a range is a mean over photon energy. The dip is the lowest clear local minimum from 390 to 750 nm, and its place is only rough.", "The lowest plasmon is taken as the first energy at which ε₁ rises through zero with an ε₂ under 2, or under 5 if that zero is sharp. The strongest peak of energy loss can lie far higher. Over 8 eV ε₁ often grazes zero, so the plasmon can be many eV wide, and another zero could have counted. Its energy hasn't been tested against measurement."], "values": {"unscreened_plasma_energy_of_free_electrons_eV": 4.02, "least_unscreened_plasma_energy_over_polarisations_eV": 3.67, "polarisation_of_plasmon_and_onset": "in the direction in which the crystal conducts best", "lowest_plasmon_eV": 12.78, "interband_onset_eV": null, "reflectance_percent": {"450 nm": 44, "550 nm": 47, "633 nm": 55, "650 nm": 57}, "permittivity_at_633_nm": {"ε1": -4.6, "ε2": 14}, "dip_in_reflectance": {"wavelength_nm": 460, "reflectance_percent": 43}, "interband_ε2": {"0.5 eV": 79, "0.75 eV": 57, "1 eV": 37, "1.25 eV": 26, "1.5 eV": 23, "2 eV": 13, "3 eV": 14, "5 eV": 8.5}, "plasmonic_quality_−ε1/ε2_at_633_nm": 0.34, "colour_CIELAB": {"L*": 75, "a*": 5, "b*": 4, "C*": 7}, "sunlight_absorbed_by_an_opaque_piece_percent": 41, "daylight_through_a_10_nm_film_percent": 34, "width_of_hyperbolic_range_eV": 0.0, "absorption_of_a_small_sphere_in_water_um2_per_um3": {"400 to 700 nm": 18, "700 to 1350 nm": 5.5}, "mean_interband_ε2_from_800_to_2500_nm": 42}, "structure": {"cell": {"a": 9.056, "b": 4.296, "c": 6.369, "beta": 104.82}, "sites": [["Sc", "4i", 0.3669, 0, 0.201], ["Pd", "2a", 0, 0, 0], ["Pd", "4i", 0.3245, 0, 0.7594], ["Ga", "4i", 0.1093, 0, 0.4142]], "relaxed_in": "r²SCAN", "starting_structure": "a calculated one from the Alexandria database"}, "ground_state": {"method": "r²SCAN", "program": "dft", "energy_above_hull_meV_per_atom": 77, "magnetic_order": "none"}, "notes_on_the_results": {"notes": ["The free electrons' plasma energy is 4.02 eV (4.2 along b, 4.2 at 21° from c and 3.7 at 36° from a). The plasmon is given for light polarised in the direction in which the crystal conducts best. That polarisation's ε₁ first rises through zero at 2.30 eV, but with an ε₂ of 11 that is too damped to count as a plasmon. The lowest zero that is sharp, or has little loss, is the plasmon at 12.78 eV.", "For light polarised in the direction in which the crystal conducts best, the ε₂ of the transitions between bands is already over 1 at 0.3 eV, the lowest energy that is looked at, so no onset is given. A clear window, in which it stays under 1 just above the plasmon, is looked for only where the plasmon lies under 5 eV.", "At 633 nm, depending on the polarisation, the reflectance runs from 54 to 58%, a contrast of 3 points by the unrounded values.", "The absorption of a small sphere of it in water has no strong, clear peak between 0.5 and 5 eV, but rises to 63 μm² per μm³ by 5 eV. The sphere's plasmon needs ε₁ near −3.5 and a small ε₂.", "From 2.85 eV to 4.39 eV, ε₁ is negative for one polarisation and positive for another, and that is the widest of several such stretches. But to count as hyperbolic it has to be larger in size than ε₂ in both, and no such range is 0.05 eV wide. Within that stretch it comes nearest at 3.60 eV, where ε is −1.4 + 9.4i at 6° from a and 1.5 + 10i along b."]}, "run_times": {"this_property": ["r²SCAN single point with independent-particle optics (7 atoms, 480 k-points, 240-point k-mesh for the optics, 113 bands, k·p interpolation between the k-points): 1.8 min on 4 vCPUs (Intel Xeon)."]}}